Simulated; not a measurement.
{"material": "amorphous Ti₄₀Al₃₃Hf₂₇ oxide", "nominal_atomic_percent": {"Al": 11.64, "Hf": 9.52, "O": 64.73, "Ti": 14.11}, "how_its_cells_were_made": "The learned potential PET-MAD-S 1.6 cooled 6 melts of about 101 atoms (starting temperature 3600 to 4300 K) at 78 to 94 K/ps, with its pressure corrected to DFT's, to 45% of their starting temperature, and then to 300 K in a few ps. VASP, in r²SCAN+rVV10 without spin, then relaxed each glass's atoms and volume at 0 K. Springs kept the hot anions from pairing. So fast a quench leaves more disorder than a real glass has, and the composition may really crystallise or unmix.", "cell": "Number 1 of 6. One cell's values scatter about the glass's.", "atoms_in_the_cell": {"Al": 12, "Hf": 10, "O": 66, "Ti": 14}, "structure": {"method": "A learned potential's quench, last relaxed in r²SCAN+rVV10 by our DFT code.", "cubic_cell_side_angstrom": 10.472, "positions_angstrom": {"Al": [[10.01, 9.54, 6.77], [7.51, 1.37, 5.4], [10.36, 1.52, 4.53], [1.44, 10.47, 1.8], [9.27, 6.75, 6.83], [5.26, 1.29, 6.91], [6.83, 8.42, 1.81], [2.64, 8.9, 4.31], [7.36, 1.5, 8.98], [5.85, 6.37, 10.24], [9.69, 4.13, 5.38], [7.71, 3.57, 2.91]], "Hf": [[2.7, 3.1, 2.77], [1.72, 7.48, 8.92], [4.46, 8.48, 7.42], [3.0, 5.55, 0.87], [9.56, 9.26, 3.84], [4.8, 5.44, 6.26], [5.93, 9.09, 4.83], [5.0, 0.64, 0.43], [4.28, 3.39, 9.1], [2.38, 2.84, 6.14]], "O": [[0.34, 5.51, 4.8], [3.7, 2.35, 4.37], [6.66, 1.03, 1.61], [8.59, 5.14, 6.44], [4.31, 2.8, 7.06], [0.53, 3.81, 6.7], [2.95, 4.84, 5.6], [5.42, 7.24, 5.96], [1.4, 9.8, 3.4], [1.64, 7.82, 5.24], [2.47, 7.48, 0.45], [3.06, 10.1, 1.13], [2.98, 3.53, 0.45], [3.38, 1.41, 9.63], [6.36, 9.25, 6.91], [5.67, 0.81, 5.31], [5.07, 10.14, 3.26], [1.98, 1.02, 6.77], [10.42, 7.77, 9.89], [3.39, 7.86, 3.1], [6.32, 7.63, 3.35], [5.45, 9.15, 0.93], [8.17, 9.43, 2.28], [1.49, 1.78, 1.62], [9.02, 4.43, 3.68], [10.4, 0.01, 5.39], [4.48, 5.26, 9.8], [5.81, 2.31, 9.75], [8.69, 0.88, 10.17], [9.39, 5.5, 1.06], [7.23, 7.07, 0.79], [8.32, 8.8, 10.13], [4.26, 0.1, 7.66], [9.41, 8.15, 5.8], [3.91, 9.19, 5.48], [3.09, 8.94, 8.91], [4.27, 1.95, 1.96], [7.29, 5.25, 9.86], [0.81, 9.23, 7.98], [9.08, 2.39, 5.41], [9.63, 0.86, 3.07], [8.21, 7.16, 8.19], [6.62, 4.7, 2.15], [1.74, 5.54, 9.56], [3.86, 4.79, 2.64], [0.98, 0.74, 9.47], [3.15, 6.79, 7.35], [5.72, 7.68, 8.95], [10.02, 7.42, 3.03], [1.2, 2.68, 4.35], [5.69, 4.98, 4.61], [7.81, 10.11, 4.8], [6.38, 10.44, 9.34], [8.82, 10.0, 7.98], [8.23, 3.11, 8.88], [0.51, 6.41, 7.4], [6.93, 2.36, 3.91], [2.25, 3.32, 8.39], [6.99, 1.63, 7.19], [8.55, 2.85, 1.49], [5.92, 4.62, 7.72], [0.19, 3.34, 10.02], [10.45, 9.96, 0.99], [9.49, 5.23, 9.01], [1.39, 4.93, 2.2], [4.78, 6.68, 1.25]], "Ti": [[8.75, 6.88, 10.12], [7.19, 8.97, 8.53], [1.68, 2.25, 10.28], [9.94, 9.73, 9.71], [8.95, 3.98, 0.09], [0.69, 4.49, 8.49], [8.46, 0.74, 1.53], [2.42, 0.18, 8.3], [5.5, 5.75, 2.98], [5.24, 1.44, 3.5], [3.77, 8.41, 1.46], [10.29, 5.68, 2.87], [1.67, 6.23, 5.89], [7.7, 4.67, 8.11]]}}, "density": {"method": "The volume that VASP's r²SCAN+rVV10 gave after the learned potential's quench.", "known_error": "It was 4% from the measured density (root mean square) in 45 oxide glasses and dense films.", "g_per_cm3": 5.54}, "thermal_conductivity": {"method": "Calculated by the harmonic theory of Allen and Feldman, in r²SCAN+rVV10 without spin, by our plane-wave PAW DFT code. That relaxed the cell's atoms again at its volume, to 0.003 eV/Å, and found its force constants by perturbation theory, at 500 eV and Γ. They were interpolated to 4×4×4 wavevectors, with the long-ranged forces of the Born charges. A mode's diffusivity sums its couplings to the others by the heat flux, and we gave that sum's delta function a Gaussian's standard deviation of 1.3 meV, which is four spacings of the lower half of the modes. The modes have Bose–Einstein statistics, and the structure is frozen at every temperature. Anharmonicity, the long free paths of sound waves, any electrons' heat and a film's interfaces are left out.", "known_error": "It usually reads low, and it failed its check on films. For about 55 bulk oxide glasses at room temperature, it gave a median 0.8 of the measured value, and 0.65 to 1.1 for eight in ten. About a quarter of those were measured as diffusivities, which we multiplied by our own heat capacities. For 19 oxide and nitride films the median was 0.8 too, but that range was 0.5 to 1.6, and it predicted the changes between one laboratory's films no better than assuming none. In–Zn and In–Ga–Zn oxides read 0.45 to 0.75, and no oxide of Hf or Zr could be checked. Other temperatures are nearly unchecked, and the cold values can be much lower still, as Si₃N₄'s was at 100 K.", "at_300_k_w_per_m_k": 1.01, "along_x_y_and_z_at_300_k_w_per_m_k": [0.983, 1.04, 1.02], "by_temperature_w_per_m_k": {"100 K": 0.405, "150 K": 0.622, "200 K": 0.792, "250 K": 0.919, "300 K": 1.01, "400 K": 1.13, "500 K": 1.2, "600 K": 1.25}}, "dielectric_response": {"method": "Perturbation theory in r²SCAN+rVV10 by our DFT code, on a shifted 2×2×2 mesh, with the ions' part from the harmonic modes at Γ. One soft mode can dominate that part in a cell.", "known_error": "These weren't themselves checked against measurements. In 356 oxide cells both constants were a median 2% above those of a method in VASP, whose static constant erred by about 25% against measured oxides. That one was 1.6 to 1.8 times too high for five of nine films with much La or Zr, and only 0.4 to 0.6 of the four highest measured constants, those of Nb₂O₅, SrTa₂O₆, LaLuO₃ and a bismuth borate.", "electronic_dielectric_constant": 4.36, "static_dielectric_constant": 16.8, "mean_born_charges_e": {"Al": 3.12, "Hf": 5.04, "O": -2.32, "Ti": 4.68}}, "run_times": ["r²SCAN+rVV10 relaxation, perturbation theory with a field and Allen–Feldman sums in our DFT code (102 atoms): 683 s on 16 vCPUs (AMD EPYC)."]}